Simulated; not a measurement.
{"formula": "MgNiSi", "space_group": "Pnma", "property": "optical response and colour of a metal", "method": {"name": "r²SCAN", "program": "dft", "known_error": "In our tests on 21 metals, its reflectance near 633 nm missed the measured one by 4 percentage points in the median, but by 19 to 28 in copper, TiN and AuAl₂, and in an earlier test by 38 in VN."}, "notes": ["The spectrum is that of independent particles, without local fields or spin–orbit coupling. The free electrons' damping isn't calculated, but taken as 0.1 eV. The transitions between bands are smeared by 0.1 eV, and their lifetimes, which would smooth peaks and dips, are left out.", "A reflectance is a flat surface's at normal incidence, and the colour is that of its mirror reflection in daylight. They and ε are means over polarisations. The film is free-standing and has that mean ε, and the sunlight is AM1.5G. The sphere is far smaller than the wavelength, and a value for a range is a mean over photon energy. The dip is the lowest clear local minimum from 390 to 750 nm, and its place is only rough.", "The lowest plasmon is taken as the first energy at which ε₁ rises through zero with an ε₂ under 2, or under 5 if that zero is sharp. The strongest peak of energy loss can lie far higher. Over 8 eV ε₁ often grazes zero, so the plasmon can be many eV wide, and another zero could have counted. Its energy hasn't been tested against measurement."], "values": {"unscreened_plasma_energy_of_free_electrons_eV": 4.71, "least_unscreened_plasma_energy_over_polarisations_eV": 3.59, "polarisation_of_plasmon_and_onset": "along b", "lowest_plasmon_eV": 17.32, "interband_onset_eV": null, "reflectance_percent": {"450 nm": 42, "550 nm": 51, "633 nm": 59, "650 nm": 60}, "permittivity_at_633_nm": {"ε1": -6.1, "ε2": 14}, "dip_in_reflectance": {"wavelength_nm": 400, "reflectance_percent": 38}, "interband_ε2": {"0.5 eV": 39, "0.75 eV": 48, "1 eV": 47, "1.25 eV": 31, "1.5 eV": 25, "2 eV": 13, "3 eV": 9.9, "5 eV": 7.2}, "plasmonic_quality_−ε1/ε2_at_633_nm": 0.44, "colour_CIELAB": {"L*": 77, "a*": 3, "b*": 10, "C*": 11}, "sunlight_absorbed_by_an_opaque_piece_percent": 39, "daylight_through_a_10_nm_film_percent": 35, "width_of_hyperbolic_range_eV": 0.0, "absorption_of_a_small_sphere_in_water_um2_per_um3": {"400 to 700 nm": 21, "700 to 1350 nm": 4.6}, "mean_interband_ε2_from_800_to_2500_nm": 39}, "structure": {"cell": {"a": 6.351, "b": 3.957, "c": 6.715}, "sites": [["Mg", "4c", 0.0049, 0.25, 0.1858], ["Ni", "4c", 0.3461, 0.25, 0.9425], ["Si", "4c", 0.2036, 0.25, 0.6176]], "relaxed_in": "r²SCAN", "starting_structure": "a calculated one from the Open Quantum Materials Database"}, "ground_state": {"method": "r²SCAN", "program": "dft", "energy_above_hull_meV_per_atom": 0, "magnetic_order": "none"}, "notes_on_the_results": {"notes": ["The free electrons' plasma energy is 4.71 eV (3.6 along a, 5.7 along b and 4.6 along c). The plasmon is given for light polarised along b, where the crystal conducts best. That polarisation's ε₁ first rises through zero at 2.61 eV, but with an ε₂ of 7.6 that is too damped to count as a plasmon. The lowest zero that is sharp, or has little loss, is the plasmon at 17.32 eV.", "Up to 8 eV, the mean ε₂ of the transitions between bands has local peaks of 51 at 0.8 eV and 16 at 3.6 eV. For light polarised along b, the ε₂ of the transitions between bands is already over 1 at 0.3 eV, the lowest energy that is looked at, so no onset is given. A clear window, in which it stays under 1 just above the plasmon, is looked for only where the plasmon lies under 5 eV.", "At 633 nm, depending on the polarisation, it reflects 53% along a, 61% along b and 62% along c, a contrast of 8 points by the unrounded values.", "Between 0.5 and 5 eV, a small sphere of it in water absorbs with its most prominent peak at 2.52 eV, where its cross-section for each volume is 26 μm² per μm³ and ε is −1.4 + 7.6i for the polarisation that absorbs most. By 5 eV that cross-section has risen further, to 75. The sphere's plasmon needs ε₁ near −3.5 and a small ε₂.", "From 2.19 eV to 3.09 eV, ε₁ is negative for one polarisation and positive for another, and that is the widest of several such stretches. But to count as hyperbolic it has to be larger in size than ε₂ in both, and no such range is 0.05 eV wide. Within that stretch it comes nearest at 2.52 eV, where ε is 3.7 + 13i along a, −1.4 + 7.6i along b and −2.7 + 9.5i along c."]}, "run_times": {"this_property": ["r²SCAN single point with independent-particle optics (12 atoms, 350 k-points, 175-point k-mesh for the optics, 139 bands, k·p interpolation between the k-points): 1.7 min on 4 vCPUs (AMD EPYC)."]}}